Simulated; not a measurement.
{"formula": "Mg3Ti9O20", "space_group": "P1", "property": "Bader charges", "method": {"name": "r²SCAN+U (U = 1.4 eV on Ti), with Bader's analysis of the density", "program": "our DFT code", "known_error": "In our tests on over 100 crystals, our DFT code's and VASP's mean charges of an element differed by 0.01 e in the median, and by about 0.3 e at most, in perchlorates, where our DFT code's match a calculation with all the electrons."}, "notes": ["Sites are numbered by element in the order of the structure's list, and are given only where an element's atoms differ by 0.05 e or more.", "A Bader charge is not an oxidation state: in a salt it's usually smaller, and in an alloy it also counts how the atoms share the space.", "Our own script averages the atoms' charges, and gives any maximum of the density on a bond between two like atoms of a non-metal or metalloid to those atoms.", "The remaining notes are on the crystal's structure and ground state.", "r²SCAN+U can choose the wrong magnetic order, or give one to a crystal that really has none.", "A U can give moments to a compound with one d electron that really has none, as it does the metal SrVO₃, and VO₂, whose ions really pair.", "With a U, an order of the d orbitals can distort a crystal far more than it really does."], "caution": "The crystal's structure or ground state is in some doubt; see the notes after the results.", "structure": {"cell": {"a": 7.464, "b": 10.467, "c": 10.699, "alpha": 97.25, "beta": 105.42, "gamma": 109.82}, "sites": [["Mg", "1a", 0, 0, 0], ["Mg", "1a", 0.0007, 0.4993, 0.9992], ["Mg", "1a", 0.4435, 0.3324, 0.5002], ["Mg", "1a", 0.4464, 0.8339, 0.5004], ["Mg", "1a", 0.5001, 0.2495, 0.0013], ["Mg", "1a", 0.502, 0.7504, 0.0006], ["Ti", "1a", 0.0738, 0.2095, 0.8181], ["Ti", "1a", 0.0762, 0.7061, 0.8194], ["Ti", "1a", 0.1909, 0.0347, 0.3139], ["Ti", "1a", 0.1907, 0.5324, 0.314], ["Ti", "1a", 0.2556, 0.2972, 0.1835], ["Ti", "1a", 0.2569, 0.8005, 0.1849], ["Ti", "1a", 0.3756, 0.6269, 0.6867], ["Ti", "1a", 0.3783, 0.1263, 0.6864], ["Ti", "1a", 0.5697, 0.4558, 0.8144], ["Ti", "1a", 0.5749, 0.958, 0.8182], ["Ti", "1a", 0.6856, 0.7823, 0.3123], ["Ti", "1a", 0.6867, 0.285, 0.3163], ["Ti", "1a", 0.7551, 0.0503, 0.1828], ["Ti", "1a", 0.7576, 0.5464, 0.1807], ["Ti", "1a", 0.8704, 0.3765, 0.6842], ["Ti", "1a", 0.8737, 0.8768, 0.6881], ["Ti", "1a", 0.9443, 0.0793, 0.5003], ["Ti", "1a", 0.9494, 0.5853, 0.5002], ["O", "1a", 0.0068, 0.8526, 0.862], ["O", "1a", 0.008, 0.3519, 0.8653], ["O", "1a", 0.0335, 0.1341, 0.1865], ["O", "1a", 0.0362, 0.6366, 0.1852], ["O", "1a", 0.0966, 0.0381, 0.684], ["O", "1a", 0.1014, 0.5479, 0.6836], ["O", "1a", 0.1425, 0.9217, 0.1361], ["O", "1a", 0.1444, 0.4226, 0.1375], ["O", "1a", 0.2068, 0.6889, 0.9975], ["O", "1a", 0.2091, 0.1892, 0.0027], ["O", "1a", 0.2311, 0.1392, 0.4998], ["O", "1a", 0.2405, 0.6451, 0.5007], ["O", "1a", 0.2995, 0.409, 0.3633], ["O", "1a", 0.3056, 0.9108, 0.3617], ["O", "1a", 0.3488, 0.7932, 0.8132], ["O", "1a", 0.3496, 0.2922, 0.8162], ["O", "1a", 0.403, 0.1967, 0.3157], ["O", "1a", 0.4124, 0.6981, 0.314], ["O", "1a", 0.4364, 0.4777, 0.638], ["O", "1a", 0.4448, 0.9802, 0.6381], ["O", "1a", 0.5065, 0.6039, 0.8635], ["O", "1a", 0.507, 0.1038, 0.8638], ["O", "1a", 0.5343, 0.8821, 0.1861], ["O", "1a", 0.5365, 0.3869, 0.1892], ["O", "1a", 0.5868, 0.2887, 0.684], ["O", "1a", 0.5991, 0.7918, 0.6875], ["O", "1a", 0.6438, 0.1699, 0.1354], ["O", "1a", 0.6445, 0.6713, 0.1384], ["O", "1a", 0.7074, 0.9381, 0.999], ["O", "1a", 0.7088, 0.4402, 0.002], ["O", "1a", 0.7372, 0.4045, 0.5003], ["O", "1a", 0.7403, 0.892, 0.5004], ["O", "1a", 0.8048, 0.1548, 0.3649], ["O", "1a", 0.8063, 0.6622, 0.3662], ["O", "1a", 0.8465, 0.5417, 0.8122], ["O", "1a", 0.8496, 0.0398, 0.8135], ["O", "1a", 0.9116, 0.9459, 0.3164], ["O", "1a", 0.9189, 0.4567, 0.3168], ["O", "1a", 0.9384, 0.7285, 0.6341], ["O", "1a", 0.9427, 0.2235, 0.636]], "relaxed_in": "r²SCAN+U (U = 1.4 eV on Ti)", "starting_structure": "a calculated one from the Materials Project"}, "values": {"mean_charges_e": {"Mg": 1.77, "Ti": 2.31, "O": -1.31}, "charges_of_unlike_sites_e": {"Ti1": 2.34, "Ti2": 2.38, "Ti3": 2.36, "Ti4": 2.36, "Ti5": 2.38, "Ti6": 2.38, "Ti7": 2.36, "Ti8": 2.36, "Ti9": 2.38, "Ti10": 2.38, "Ti11": 2.38, "Ti12": 2.13, "Ti13": 2.34, "Ti14": 2.38, "Ti15": 2.14, "Ti16": 2.38, "Ti17": 2.1, "Ti18": 2.09, "O1": -1.23, "O2": -1.25, "O3": -1.32, "O4": -1.32, "O5": -1.3, "O6": -1.31, "O7": -1.24, "O8": -1.24, "O9": -1.42, "O10": -1.43, "O11": -1.38, "O12": -1.39, "O13": -1.24, "O14": -1.25, "O15": -1.32, "O16": -1.32, "O17": -1.32, "O18": -1.32, "O19": -1.24, "O20": -1.25, "O21": -1.24, "O22": -1.24, "O23": -1.33, "O24": -1.33, "O25": -1.33, "O26": -1.32, "O27": -1.25, "O28": -1.24, "O29": -1.43, "O30": -1.42, "O31": -1.41, "O32": -1.38, "O33": -1.26, "O34": -1.22, "O35": -1.33, "O36": -1.33, "O37": -1.3, "O38": -1.31, "O39": -1.23, "O40": -1.26}, "mean_basin_volumes_Å3": {"Mg": 4.7, "Ti": 7.3, "O": 14.4}}, "ground_state": {"method": "r²SCAN+U", "program": "our DFT code", "energy_above_hull_meV_per_atom": 0, "magnetic_order": "ferrimagnetic", "kind_of_order_is_decided_in_this_method": false}, "notes_on_the_results": {"notes": ["The remaining notes are on the crystal's structure and ground state.", "The crystal's relaxation began in space group Cm with 32 atoms in the primitive cell, and didn't keep that symmetry.", "Against the structure on which the magnetic orders were first compared, the lowest one's relaxation shifts atoms by up to 0.10 Å."]}, "run_times": {"this_property": ["Our DFT code, r²SCAN+U single point with Bader charges (64 atoms, 160 k-points, spin-polarised): 14 min on 32 vCPUs (AMD EPYC)."]}}